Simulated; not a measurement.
{"formula": "HfPd2Au4", "space_group": "C2/m", "property": "orbital make-up of the electronic states", "method": {"name": "r²SCAN, with Löwdin's projections of the states", "program": "our DFT code", "known_error": "In our tests on 61 crystals, our DFT code and VASP agreed within 0.05 eV on a centre and 1 point on a share nine times in ten, but another choice of orbitals often changes a share by 10 to 60% of itself, and typically moves a centre by 0.1 eV, or by 0.3 for an early metal's d and 0.7 for a metal's p."}, "notes": ["Our DFT code projects the states on free atoms' orbitals, made orthogonal by Löwdin's method, and our own script averages over energy, so counts and shares are approximate.", "A shell's centre is the mean energy of the middle 80% of its filled states, over all its element's atoms, and its marks are the means around their 10% and 90% points. Its count includes its share of the bonds, so a formally empty shell has one too.", "Energies are from the Fermi level, and states are counted down to −12 eV, or −17 for Hf 5d. A shell may have gaps between its marks, so its centre is a mean and needn't be a level. Weight in a distant band can pull a mark far out, and the centre too.", "Densities of states are of both spins, and are converged to about 5%, except beside narrow peaks and in dips. Those at the Fermi level are averaged over about 0.1 eV, so beside a steep edge they take in its tail.", "These states are calculated without spin–orbit coupling, which would split Au 5d and Hf 5d."], "caution": "Some of these results are doubtful; see the notes after them.", "structure": {"cell": {"a": 8.183, "b": 7.944, "c": 3.915, "beta": 91.58}, "sites": [["Hf", "2a", 0, 0, 0], ["Pd", "4i", 0.2399, 0, 0.5022], ["Au", "4e", 0.25, 0.25, 0], ["Au", "4h", 0, 0.2682, 0.5]], "relaxed_in": "r²SCAN", "starting_structure": "a calculated one from the Alexandria database"}, "values": {"filled_shells": {"Hf 5d": {"electrons_per_atom": 2.9, "centre_eV": -4.16, "lower_mark_eV": -6.9, "upper_mark_eV": -1.0}, "Pd 4d": {"electrons_per_atom": 9.3, "centre_eV": -3.46, "lower_mark_eV": -6.0, "upper_mark_eV": -2.1}, "Au 5d": {"electrons_per_atom": 9.6, "centre_eV": -5.15, "lower_mark_eV": -6.8, "upper_mark_eV": -2.9}}, "states_at_the_fermi_level_per_eV_per_atom": 0.21, "mean_states_per_eV_per_atom_in_ranges_from_the_fermi_level": {"−1.5 to 0 eV": 0.23, "−0.3 to 0 eV": 0.17, "0 to 0.3 eV": 0.3, "0 to 1.5 eV": 0.64}, "shares_at_the_fermi_level_percent": {"Hf 5d": 19, "Au 5d": 16, "Pd 4d": 14, "the rest": 51}, "states_at_the_fermi_level_per_eV_per_atom_of_its_element": {"Hf 5d": 0.28, "Pd 4d": 0.1, "Au 5d": 0.059}}, "ground_state": {"method": "r²SCAN", "program": "our DFT code", "energy_above_hull_meV_per_atom": 71, "magnetic_order": "none"}, "notes_on_the_results": {"notes": ["Within 1.5 eV of the Fermi level the density of states, per eV and atom and averaged over about 0.1 eV, is highest (0.85) at +0.95 eV. Within 1.5 eV of the Fermi level it is lowest (0.16) at −0.20 eV.", "The rest of the states lies in shells that aren't named, such as most elements' outer s, or in no orbital, as between the atoms. At the Fermi level it is so large that the named shells are a poor description. Most metals' empty p shells aren't projected on, so their neighbours' counts and shares take in part of that weight.", "The remaining notes are on the crystal's structure and ground state.", "Another structure of this formula, one built by analogy with a form of Pd₂CuAu₄, in space group C2/m too but with its atoms arranged differently, lies 64 meV per atom below the crystal."]}, "run_times": {"this_property": ["Our DFT code, r²SCAN single point with density of states (7 atoms, 324 k-points, 2,448-point k-mesh for the density of states): 31 s on 16 vCPUs (Intel Xeon)."]}}